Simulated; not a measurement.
{"formula": "PbHoCuSe3", "space_group": "Pnma", "property": "lattice thermal conductivity", "of": {"temperature_K": 600}, "method": {"name": "the phonons' Boltzmann equation with three-phonon, four-phonon and isotope scattering, and wave-like tunnelling between branches, on forces from r²SCAN", "program": "Our DFT code, phono3py 4.13 and FourPhonon 1.3, with our own scripts for the force constants", "known_error": "In our tests near 300 K, some in PBEsol, crystals that were too anharmonic for this method or had imaginary modes came out at 0.3 to 4 times the measured value."}, "notes": ["The crystal is taken as perfectly ordered, and any mixing of its elements on one kind of site, as in a solid solution, would usually lower the conductivity, and greatly if their masses differ widely.", "Wavevectors q are in the reciprocal axes of the conventional cell.", "The vibrations are calculated without spin–orbit coupling, which can shift them with such heavy atoms.", "Our tests of these vibrations against measurement had no crystal with a partly filled 4f shell in the core.", "The remaining notes are on the crystal's structure and ground state.", "Ho is calculated as trivalent, with its 4f electrons held in the core, so their moment and levels are left out. Its PAW file is pslibrary's, regenerated with an added f projector that was set by agreement with VASP.", "r²SCAN puts Cu's and Ag's filled d levels too high, so such a compound's gap is typically 0.6 to 1.1 eV too narrow, and can close.", "With spin–orbit coupling a gap in r²SCAN is usually too narrow, so it needn't be nearer the real one than the gap without.", "The ground state's values with spin–orbit coupling are our DFT code's without it, plus the changes that VASP finds in r²SCAN, since our DFT code can't add it with our PAW files that hold 4f electrons in the core."], "caution": "Some of these results are doubtful; see the notes after them.", "values": {"conductivity_W_per_m_K": null}, "structure": {"cell": {"a": 10.564, "b": 4.041, "c": 13.549}, "sites": [["Pb", "4c", 0.2231, 0.25, 0.0042], ["Ho", "4c", 0.4799, 0.25, 0.2432], ["Cu", "4c", 0.2638, 0.25, 0.7212], ["Se", "4c", 0.0873, 0.25, 0.6073], ["Se", "4c", 0.2336, 0.25, 0.329], ["Se", "4c", 0.4534, 0.25, 0.6158]], "relaxed_in": "r²SCAN", "starting_structure": "a calculated one from the Materials Project"}, "ground_state": {"method": "r²SCAN", "program": "our DFT code", "energy_above_hull_meV_per_atom": 0, "magnetic_order_without_4f_moments": "none"}, "notes_on_the_results": {"notes": ["The conductivity isn't settled, since in displacements as large as thermal motion's at 600 K the cubic forces are 32.6% of the harmonic ones, and we trust force constants of the lattice at rest only up to 30%. The fitted force constants give no imaginary phonon.", "Its phonons' widths are on average 20.1% of their frequencies, counting none as over 100%, where we trust this perturbation theory only up to 8%. Without four-phonon scattering, whose calculated rates are unsure once they are so high, the mean width would be 10.1%. The solution itself came to 0.30 W/(m K), as a mean over directions. That and the figures below may be far off, and count as no values. In our tests, crystals that were too anharmonic mostly came out at 0.4 to 0.9 times their measured conductivities, but CuI at 4 times. The force constants were fitted to the forces in 58 randomly displaced supercells, with Born charges found by perturbation theory in our DFT code with r²SCAN.", "By direction, the solution came to 0.30 W/(m K) along a, 0.40 along b and 0.19 along c.", "The heat capacity is 1.71 MJ/(m³ K). In displacements as large as classical thermal motion's, the cubic forces are 33% of the harmonic ones. The strongest bonds set that figure, which says little of a loosely held atom. Over all the modes, most of which carry little heat, the phonons' widths are on average 20.1% of their frequencies, and would be 10.1% without four-phonon scattering. Four-phonon collisions make 37% of the scattering of those that carry the heat.", "Half of the heat is carried by phonons below 48 cm⁻¹, and nine tenths below 109, in a spectrum that reaches 202. Half is carried by free paths of over 0.67 nm, in modes that hold 3.9% of the heat capacity. Half is carried by phonons that are faster than 1.2 km/s, and half by those that live longer than 0.57 ps. These medians follow whichever modes still carry the heat, so more scattering can raise them. Those figures are of the mean over directions. In the worst one, half of the heat is carried by modes that hold 0.29% of the heat capacity, and the carriers' velocities have a median component that way of 0.72 km/s, and their lifetimes a median of 1.1 ps. In the best, those are 2.6%, 1.0 km/s and 0.57 ps.", "By frequency, in steps of 20 cm⁻¹ from zero, the shares of the heat are 19, 24, 16, 10, 16, 6, 3 and 2%, with 4% above 160. By branch, counted from the lowest at each wavevector, the first 6 carry 9, 12, 2, 3, 4 and 7%, and the other 66 together 64%.", "These are the 8 modes with the largest shares of the heat on this mesh of 325 wavevectors, each with its number of equivalent wavevectors, its frequency, speed and lifetime, and their joint share: branch 2 at q = (0, 1/13, 1/5), ×4, 14 cm⁻¹, 1.7 km/s, 8.7 ps, 3.7%; branch 6 at q = (1/5, 0, 0), ×2, 20 cm⁻¹, 2.4 km/s, 6.5 ps, 3.5%; branch 1 at q = (0, 1/13, 0), ×2, 11 cm⁻¹, 1.7 km/s, 8.7 ps, 2.3%; branch 2 at q = (0, 1/13, 0), ×2, 13 cm⁻¹, 2.0 km/s, 5.5 ps, 2.0%; branch 1 at q = (0, 1/13, 1/5), ×4, 13 cm⁻¹, 1.5 km/s, 5.4 ps, 1.8%; branch 1 at q = (1/5, 1/13, 1/5), ×8, 17 cm⁻¹, 1.5 km/s, 2.8 ps, 1.6%; branch 2 at q = (1/5, 0, 1/5), ×4, 13 cm⁻¹, 1.5 km/s, 5.2 ps, 1.6%; branch 6 at q = (1/5, 0, 1/5), ×4, 23 cm⁻¹, 1.8 km/s, 2.9 ps, 1.4%. The modes nearest Γ also stand for the longer waves that the mesh misses, so their shares, and those of the lowest frequencies, depend on the mesh. The four-phonon rates are sampled at random, so the lifetime and share of a mode that is scattered mostly that way can be far off.", "It would be 32% higher without four-phonon scattering, the same with one isotope of each element, and the same by relaxation times, which treat every collision as resisting the flow. Tunnelling between modes gives 66% of it, or 0.20 W/(m K), which is left out of the shares of the heat above. Our own correction for the longest sound waves, which phono3py's mesh samples poorly, gives 3% of the conductivity. In grains of 100 nm, whose walls scatter every phonon, it is 0.29 W/(m K), or 97% as much. That includes 0.20 W/(m K) of tunnelling, which was calculated again with the walls' scattering added to the modes' widths. Of the heat in those grains, tunnelling aside, half is carried below 50 cm⁻¹ and nine tenths below 109, and the lowest three branches carry 21%. With tunnelling, the conductivity within such a grain is 0.30 W/(m K) along a, 0.39 along b and 0.19 along c. Tunnelling isn't calculated again for the mean values without four-phonon scattering and with one isotope of each element, but is held at 0.20 W/(m K).", "By the fitted force constants, the lowest optical mode at Γ is 15 cm⁻¹, moving the atoms mostly along b, with 96% of its kinetic energy on Pb; and the lowest mode of the waves that double the cell, at q = (0, 0, 1/2), is 15 cm⁻¹, moving the atoms mostly along b, with 94% of its kinetic energy on Pb. Under 40 cm⁻¹ the fit can be off by tens of cm⁻¹, and can hide a weak instability. A mode can be low because its atoms are heavy, so these shares needn't show which atom is held most loosely.", "At 600 K its phonons are strongly damped. Heat then also shifts their frequencies, which is left out, and can change the value by a third or more. The 4f levels of Ho, which scatter phonons and hold heat in a real crystal, are left out.", "A separate calculation of its harmonic spectrum, by frozen waves, found no imaginary mode at its own wavevectors.", "The remaining notes are on the crystal's structure and ground state.", "The ground state's band edges weren't searched for again with spin–orbit coupling, so its gap with that may be too wide."]}, "run_times": {"this_property": ["Drawing of randomly displaced supercells: 1 s on 4 vCPUs (Intel Xeon).", "Our DFT code, r²SCAN single point, 62 runs: from 17 s (120 atoms, 2 k-points) to 2.8 min (120 atoms, 12 k-points) on 16 vCPUs, summing to 57 min.", "Our DFT code, r²SCAN DFPT permittivity and Born charges with their ground state (24 atoms, 32 k-points, 224-point k-mesh for the field's response in a reduced basis): 23 min on 32 vCPUs (Intel Xeon).", "phono3py and FourPhonon, phonon Boltzmann transport with three-phonon scattering and randomly sampled four-phonon processes, after a fit of force constants to given forces (24 atoms, 325 three-phonon q-points): 5.0 min on 16 vCPUs (AMD EPYC).", "Together these used 29 vCPU-hours."]}}